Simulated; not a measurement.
{"series": "H that leaves one passivated site, to end in a nearby bond (at H128, a dangling bond on N, backed by two Si) in a stack of Si₃N₄ on Si(001), by the charge", "what_changes": "the charge", "about": "These values are gathered from the members' own records, and the series may have further members that aren't given here. A pair of members is compared in the methods that have both. The methods disagree on it if two put it in opposite orders, each by more than any stated margin, and it's otherwise too close to tell if one is within that margin. Signs are counted likewise. A percentage is null where the mean size is within the margin. Agreement between methods doesn't show that they're right.", "quantities": [{"quantity": "the barrier from the start, in eV", "methods_and_checks": [{"for": ["no added charge"], "about": "Plane-wave PAW DFT, with waves that fade out about a cutoff of 510 eV and end at 561, the one k-point (¼, ¼, ¼) and 0.01 eV of Gaussian smearing. A learned potential proposed each route, and r²SCAN and HSE06 each relaxed its ends and its elastic band, unless a member's note says otherwise. The other hybrids are single points on HSE06's path, and the other functionals on r²SCAN's. Each member has its own lowest route, so the partner atoms can differ, as well as what the series changes. A route has a start and an end. Each is this route's own local minimum, with the reactants or the products side by side, and their lowest form can lie well under it. Against 10 measured activation energies of H₂'s reaction with dangling bonds and of the H's loss, with zero-point terms, HSE06 was 0.35 eV off on average (16% of their size). That missed our marks, but beat predicting no change between like cases. The others' mean misses were: HISS 0.36 eV (17%), r²SCAN 0.39 eV (18%). At the Si and Ge of a channel, its barriers counted from H₂ in the gas were on average 0.33 eV too low (21%), and its energies to free an H atom 0.48 eV too high (18%). Some of the measured barriers count from H₂ dissolved in the oxide, which could move that first error by 0.1 eV (6%) either way. Those are all in Si, SiGe, SiC or SiO₂, and no other material's, passivant's or step's energy was checked."}, {"for": ["+1"], "about": "Plane-wave PAW DFT, with waves that fade out about a cutoff of 510 eV and end at 561, the one k-point (¼, ¼, ¼) and 0.01 eV of Gaussian smearing. A learned potential proposed each route, and r²SCAN and HSE06 each relaxed its ends and its elastic band, unless a member's note says otherwise. The other hybrids are single points on HSE06's path, and the other functionals on r²SCAN's. Each member has its own lowest route, so the partner atoms can differ, as well as what the series changes. A route has a start and an end. Each is this route's own local minimum, with the reactants or the products side by side, and their lowest form can lie well under it. Against 10 measured activation energies of H₂'s reaction with dangling bonds and of the H's loss, with zero-point terms, HSE06 was 0.35 eV off on average (16% of their size). That missed our marks, but beat predicting no change between like cases. The others' mean misses were: HISS 0.36 eV (17%), r²SCAN 0.39 eV (18%). At the Si and Ge of a channel, its barriers counted from H₂ in the gas were on average 0.33 eV too low (21%), and its energies to free an H atom 0.48 eV too high (18%). Some of the measured barriers count from H₂ dissolved in the oxide, which could move that first error by 0.1 eV (6%) either way. Those are all in Si, SiGe, SiC or SiO₂, and no other material's, passivant's or step's energy was checked. For Si₃N₄ on Si(001), the HSE06 barrier for holes from Si into amorphous Si₃N₄, as a mean over its interfaces, is 0.43 eV (23%) under the median of 5 laboratories' measurements. For Si₃N₄ on Si(001), the HSE06 barrier for electrons from the valence edge of Si into amorphous Si₃N₄, as a mean over its interfaces, is 0.20 eV (6%) under one laboratory's measurement. At the nitride's K centre (a dangling bond on Si with three N behind it), HSE06 had the neutral's spin on that Si, as measured, at 6 of 6 sites, and the measured negative U at 2 of 6 sites (with no value at 1). The mean of its two levels was 1.22 eV too low (27% of the gap). This is no independent check. "}], "members": [{"member": "no added charge", "note": "It breaks Si107–Si111 and N127–H254. It forms Si107–H254 and Si111–H254.", "HSE06": 2.48, "HISS": 2.71, "r²SCAN": 2.32, "RPBE": 2.23}, {"member": "+1", "note": "It breaks Si107–Si111 and N127–H254. It forms Si107–H254 and Si111–H254. The hybrids' values are single points on r²SCAN's path. In HSE06, HISS and r²SCAN throughout the step a carrier stays in the stack's own bands, or on atoms further from the site, so the reacting atoms have another charge than the cell's, and the energies have no correction.", "HSE06": 2.53, "HISS": 2.76, "r²SCAN": 2.36}], "agreement": {"margin": 0.05, "all methods": {"on_each_member's_sign": {"agree": 2, "disagree": 0}, "on_each_pair's_order": {"agree": 0, "disagree": 0, "too_close_to_tell": 1}}, "HISS against HSE06": {"on_each_member's_sign": {"agree": 2, "disagree": 0}, "on_each_pair's_order": {"agree": 0, "disagree": 0, "too_close_to_tell": 1}, "mean_difference": 0.23, "mean_absolute_difference_as_percent_of_the_mean_size": 9.2, "mean_absolute_difference_in_changes_between_members_as_percent_of_their_mean_size": null}, "r²SCAN against HSE06": {"on_each_member's_sign": {"agree": 2, "disagree": 0}, "on_each_pair's_order": {"agree": 0, "disagree": 0, "too_close_to_tell": 1}, "mean_difference": -0.165, "mean_absolute_difference_as_percent_of_the_mean_size": 6.6, "mean_absolute_difference_in_changes_between_members_as_percent_of_their_mean_size": null}}}, {"quantity": "the reverse barrier, in eV", "methods_and_checks": [{"for": ["no added charge"], "about": "Plane-wave PAW DFT, with waves that fade out about a cutoff of 510 eV and end at 561, the one k-point (¼, ¼, ¼) and 0.01 eV of Gaussian smearing. A learned potential proposed each route, and r²SCAN and HSE06 each relaxed its ends and its elastic band, unless a member's note says otherwise. The other hybrids are single points on HSE06's path, and the other functionals on r²SCAN's. Each member has its own lowest route, so the partner atoms can differ, as well as what the series changes. A route has a start and an end. Each is this route's own local minimum, with the reactants or the products side by side, and their lowest form can lie well under it. Against 10 measured activation energies of H₂'s reaction with dangling bonds and of the H's loss, with zero-point terms, HSE06 was 0.35 eV off on average (16% of their size). That missed our marks, but beat predicting no change between like cases. The others' mean misses were: HISS 0.36 eV (17%), r²SCAN 0.39 eV (18%). At the Si and Ge of a channel, its barriers counted from H₂ in the gas were on average 0.33 eV too low (21%), and its energies to free an H atom 0.48 eV too high (18%). Some of the measured barriers count from H₂ dissolved in the oxide, which could move that first error by 0.1 eV (6%) either way. Those are all in Si, SiGe, SiC or SiO₂, and no other material's, passivant's or step's energy was checked."}, {"for": ["+1"], "about": "Plane-wave PAW DFT, with waves that fade out about a cutoff of 510 eV and end at 561, the one k-point (¼, ¼, ¼) and 0.01 eV of Gaussian smearing. A learned potential proposed each route, and r²SCAN and HSE06 each relaxed its ends and its elastic band, unless a member's note says otherwise. The other hybrids are single points on HSE06's path, and the other functionals on r²SCAN's. Each member has its own lowest route, so the partner atoms can differ, as well as what the series changes. A route has a start and an end. Each is this route's own local minimum, with the reactants or the products side by side, and their lowest form can lie well under it. Against 10 measured activation energies of H₂'s reaction with dangling bonds and of the H's loss, with zero-point terms, HSE06 was 0.35 eV off on average (16% of their size). That missed our marks, but beat predicting no change between like cases. The others' mean misses were: HISS 0.36 eV (17%), r²SCAN 0.39 eV (18%). At the Si and Ge of a channel, its barriers counted from H₂ in the gas were on average 0.33 eV too low (21%), and its energies to free an H atom 0.48 eV too high (18%). Some of the measured barriers count from H₂ dissolved in the oxide, which could move that first error by 0.1 eV (6%) either way. Those are all in Si, SiGe, SiC or SiO₂, and no other material's, passivant's or step's energy was checked. For Si₃N₄ on Si(001), the HSE06 barrier for holes from Si into amorphous Si₃N₄, as a mean over its interfaces, is 0.43 eV (23%) under the median of 5 laboratories' measurements. For Si₃N₄ on Si(001), the HSE06 barrier for electrons from the valence edge of Si into amorphous Si₃N₄, as a mean over its interfaces, is 0.20 eV (6%) under one laboratory's measurement. At the nitride's K centre (a dangling bond on Si with three N behind it), HSE06 had the neutral's spin on that Si, as measured, at 6 of 6 sites, and the measured negative U at 2 of 6 sites (with no value at 1). The mean of its two levels was 1.22 eV too low (27% of the gap). This is no independent check. "}], "members": [{"member": "no added charge", "note": "It breaks Si107–Si111 and N127–H254. It forms Si107–H254 and Si111–H254.", "HSE06": 0.76, "HISS": 0.96, "r²SCAN": 0.74, "RPBE": 0.55}, {"member": "+1", "note": "It breaks Si107–Si111 and N127–H254. It forms Si107–H254 and Si111–H254. The hybrids' values are single points on r²SCAN's path. In HSE06, HISS and r²SCAN throughout the step a carrier stays in the stack's own bands, or on atoms further from the site, so the reacting atoms have another charge than the cell's, and the energies have no correction.", "HSE06": 0.75, "HISS": 0.95, "r²SCAN": 0.72}], "agreement": {"margin": 0.05, "all methods": {"on_each_member's_sign": {"agree": 2, "disagree": 0}, "on_each_pair's_order": {"agree": 0, "disagree": 0, "too_close_to_tell": 1}}, "HISS against HSE06": {"on_each_member's_sign": {"agree": 2, "disagree": 0}, "on_each_pair's_order": {"agree": 0, "disagree": 0, "too_close_to_tell": 1}, "mean_difference": 0.2, "mean_absolute_difference_as_percent_of_the_mean_size": 26.5, "mean_absolute_difference_in_changes_between_members_as_percent_of_their_mean_size": null}, "r²SCAN against HSE06": {"on_each_member's_sign": {"agree": 2, "disagree": 0}, "on_each_pair's_order": {"agree": 0, "disagree": 0, "too_close_to_tell": 1}, "mean_difference": -0.025, "mean_absolute_difference_as_percent_of_the_mean_size": 3.3, "mean_absolute_difference_in_changes_between_members_as_percent_of_their_mean_size": null}}}, {"quantity": "the reaction energy, in eV", "methods_and_checks": [{"for": ["no added charge"], "about": "Plane-wave PAW DFT, with waves that fade out about a cutoff of 510 eV and end at 561, the one k-point (¼, ¼, ¼) and 0.01 eV of Gaussian smearing. A learned potential proposed each route, and r²SCAN and HSE06 each relaxed its ends and its elastic band, unless a member's note says otherwise. The other hybrids are single points on HSE06's path, and the other functionals on r²SCAN's. Each member has its own lowest route, so the partner atoms can differ, as well as what the series changes. A route has a start and an end. Each is this route's own local minimum, with the reactants or the products side by side, and their lowest form can lie well under it. Against 10 measured activation energies of H₂'s reaction with dangling bonds and of the H's loss, with zero-point terms, HSE06 was 0.35 eV off on average (16% of their size). That missed our marks, but beat predicting no change between like cases. The others' mean misses were: HISS 0.36 eV (17%), r²SCAN 0.39 eV (18%). At the Si and Ge of a channel, its barriers counted from H₂ in the gas were on average 0.33 eV too low (21%), and its energies to free an H atom 0.48 eV too high (18%). Some of the measured barriers count from H₂ dissolved in the oxide, which could move that first error by 0.1 eV (6%) either way. Those are all in Si, SiGe, SiC or SiO₂, and no other material's, passivant's or step's energy was checked."}, {"for": ["+1"], "about": "Plane-wave PAW DFT, with waves that fade out about a cutoff of 510 eV and end at 561, the one k-point (¼, ¼, ¼) and 0.01 eV of Gaussian smearing. A learned potential proposed each route, and r²SCAN and HSE06 each relaxed its ends and its elastic band, unless a member's note says otherwise. The other hybrids are single points on HSE06's path, and the other functionals on r²SCAN's. Each member has its own lowest route, so the partner atoms can differ, as well as what the series changes. A route has a start and an end. Each is this route's own local minimum, with the reactants or the products side by side, and their lowest form can lie well under it. Against 10 measured activation energies of H₂'s reaction with dangling bonds and of the H's loss, with zero-point terms, HSE06 was 0.35 eV off on average (16% of their size). That missed our marks, but beat predicting no change between like cases. The others' mean misses were: HISS 0.36 eV (17%), r²SCAN 0.39 eV (18%). At the Si and Ge of a channel, its barriers counted from H₂ in the gas were on average 0.33 eV too low (21%), and its energies to free an H atom 0.48 eV too high (18%). Some of the measured barriers count from H₂ dissolved in the oxide, which could move that first error by 0.1 eV (6%) either way. Those are all in Si, SiGe, SiC or SiO₂, and no other material's, passivant's or step's energy was checked. For Si₃N₄ on Si(001), the HSE06 barrier for holes from Si into amorphous Si₃N₄, as a mean over its interfaces, is 0.43 eV (23%) under the median of 5 laboratories' measurements. For Si₃N₄ on Si(001), the HSE06 barrier for electrons from the valence edge of Si into amorphous Si₃N₄, as a mean over its interfaces, is 0.20 eV (6%) under one laboratory's measurement. At the nitride's K centre (a dangling bond on Si with three N behind it), HSE06 had the neutral's spin on that Si, as measured, at 6 of 6 sites, and the measured negative U at 2 of 6 sites (with no value at 1). The mean of its two levels was 1.22 eV too low (27% of the gap). This is no independent check. "}], "members": [{"member": "no added charge", "note": "It breaks Si107–Si111 and N127–H254. It forms Si107–H254 and Si111–H254.", "HSE06": 1.72, "HISS": 1.74, "r²SCAN": 1.58, "RPBE": 1.68}, {"member": "+1", "note": "It breaks Si107–Si111 and N127–H254. It forms Si107–H254 and Si111–H254. The hybrids' values are single points on r²SCAN's path. In HSE06, HISS and r²SCAN throughout the step a carrier stays in the stack's own bands, or on atoms further from the site, so the reacting atoms have another charge than the cell's, and the energies have no correction.", "HSE06": 1.78, "HISS": 1.81, "r²SCAN": 1.64}], "agreement": {"margin": 0.05, "all methods": {"on_each_member's_sign": {"agree": 2, "disagree": 0}, "on_each_pair's_order": {"agree": 1, "disagree": 0}}, "HISS against HSE06": {"on_each_member's_sign": {"agree": 2, "disagree": 0}, "on_each_pair's_order": {"agree": 1, "disagree": 0}, "mean_difference": 0.025, "mean_absolute_difference_as_percent_of_the_mean_size": 1.4, "mean_absolute_difference_in_changes_between_members_as_percent_of_their_mean_size": 16.7}, "r²SCAN against HSE06": {"on_each_member's_sign": {"agree": 2, "disagree": 0}, "on_each_pair's_order": {"agree": 1, "disagree": 0}, "mean_difference": -0.14, "mean_absolute_difference_as_percent_of_the_mean_size": 8.0, "mean_absolute_difference_in_changes_between_members_as_percent_of_their_mean_size": 0.0}}}]}